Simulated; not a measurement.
{"formula": "YSb3", "space_group": "Pmm2", "property": "Mössbauer parameters", "of": {"nucleus": "121Sb"}, "method": {"name": "r²SCAN+rVV10", "program": "dft", "known_error": "In our tests its isomer shifts missed 16 measured ones by 0.5 mm/s on average, and its quadrupole couplings missed 83 measured ones of various elements, three of them Sb's, by 10% in the median."}, "notes": ["The parameters are for atoms at rest. Velocities are for the γ ray of 37.13 keV. The coupling is eQVzz, for the ground level's tabulated quadrupole moment Q of −543 mb (Stone, IAEA, INDC(NDS)-0833, 2021). A site's number counts its element's sites in the structure's order.", "The isomer shift is against InSb, from the density at the nucleus by a straight line that is fitted to the measured shifts of 16 sites. In our tests that line put InSb itself at +0.47 mm/s, and not at zero. How well it ranks similar crystals hasn't been tested.", "Spin–orbit coupling is left out, which can move the gradients at and beside Sb. In our tests it moved some heavy elements' by next to nothing, and Bi's in Bi₂Se₃ by over half."], "structure": {"cell": {"a": 4.352, "b": 6.187, "c": 4.472}, "sites": [["Y", "1a", 0, 0, 0], ["Sb", "1b", 0, 0.5, 0.0944], ["Sb", "1c", 0.5, 0, 0.5094], ["Sb", "1d", 0.5, 0.5, 0.6637]], "relaxed_in": "r²SCAN+rVV10", "starting_structure": "a calculated one from the Alexandria database"}, "values": {"sites": {"Sb1": {"isomer_shift_mm_per_s": -1.23, "quadrupole_coupling_mm_per_s": 19.55, "Vzz_1e21_V_per_m2": -44.6, "asymmetry": 0.2, "Vzz_axis": "along b (towards a neighbouring Y)"}, "Sb2": {"isomer_shift_mm_per_s": 0.27, "quadrupole_coupling_mm_per_s": -16.36, "Vzz_1e21_V_per_m2": 37.3, "asymmetry": 0.16, "Vzz_axis": "along b"}, "Sb3": {"isomer_shift_mm_per_s": -3.65, "quadrupole_coupling_mm_per_s": -4.93, "Vzz_1e21_V_per_m2": 11.2, "asymmetry": 0.75, "Vzz_axis": "along b"}}, "mean_isomer_shift_mm_per_s": -1.54}, "ground_state": {"method": "r²SCAN+rVV10", "program": "dft", "energy_above_hull_meV_per_atom": 99, "magnetic_order": "none"}, "notes_on_the_results": {"notes": ["By Löwdin's projections, Sb1's valence shell holds 1.70 s and 3.51 p electrons, of which the p orbital along the axis of Vzz holds 1.48 electrons, and the two across it 1.01 each on average; Sb2's valence shell holds 1.63 s and 3.83 p electrons, of which the p orbital along the axis of Vzz holds 1.02 electrons, and the two across it 1.40 each on average; Sb3's valence shell holds 1.82 s and 3.03 p electrons, of which the p orbital along the axis of Vzz holds 0.97 electrons, and the two across it 1.03 each on average. These counts move charge from anions to cations, so they compare only between sites with like neighbours, and to about 0.03 electron. In our tests such counts followed large changes of a gradient, but not always those of about 10%. In a few test crystals an s electron was worth about −19 mm/s of shift, and a p electron +1."]}, "run_times": {"this_property": ["r²SCAN+rVV10 single point with electric field gradients, 2 runs (4 atoms): 13 s (3,276 k-points) and 34 s (8,398 k-points) on 16 vCPUs (AMD EPYC).", "r²SCAN+rVV10 single point (4 atoms, 1,760 k-points): 14 s on 16 vCPUs (AMD EPYC).", "Together these used 16 vCPU-minutes."]}}